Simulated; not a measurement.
{"formula": "ZnCr2F12", "space_group": "P-1", "property": "magnetic ordering temperature, exchange couplings and magnons", "method": {"name": "r²SCAN+U+rVV10 (U = 1 eV on Cr) fit to collinear orders' energies, with a classical Monte Carlo", "program": "The DFT code and UppASD 6.0.2", "known_error": "On oxides and fluorides with a U it was mostly too low, and came within a quarter of the measured ordering temperature for 7 of 9 in our first test but only 1 of 11 in a second, where it gave 0.1 to 2 times the measured one, and it was far too high for a ferromagnetic iodide."}, "notes": ["These values belong to the calculated collinear order, which may well not be the real one, and another order would have others.", "The couplings are from the energies of collinear orders, with the relaxed crystal held. 25 runs were made, in cells of up to 30 atoms. The k-meshes have 54 to 108 points.", "The Curie–Weiss temperature is much rougher than an ordering temperature, and can have the wrong sign where couplings compete.", "A coupling's neighbours are the number of such pairs that an atom of its first site has, on average.", "With the same couplings, quantum spins S would have mean-field and Curie–Weiss temperatures (S + 1)/S times as large as these classical ones.", "With a U the couplings and magnons may still be too strong. Classical spins order too low, which can hide that in the temperature.", "The remaining notes are on the crystal's structure and ground state.", "In our tests on five chlorides and bromides, the gap in r²SCAN with a U was up to 1.5 eV too narrow. We have tested no fluoride, whose gap may be several eV too narrow.", "r²SCAN+U+rVV10 can choose the wrong magnetic order, or give one to a crystal that really has none."], "caution": "The crystal's structure or ground state is in some doubt; see the notes after the results.", "values": {"curie_temperature_K": null, "mean_field_temperature_K": 11, "curie_weiss_temperature_K": 11, "model_keeps_the_order": true, "magnon_bandwidth_meV": 11, "spin_wave_stiffness_meV_Å2": 6.4, "exchange_stiffness_pJ_per_m": 0.03, "mean_spins_with_what_they_induce_μB": {"Cr": 1.0}, "chief_couplings": [{"pair": "Cr–Cr", "distance_Å": 4.54, "neighbours": 1, "J_meV": 0.91}, {"pair": "Cr–Cr", "distance_Å": 4.72, "neighbours": 1, "J_meV": -0.2}, {"pair": "Cr–Cr", "distance_Å": 4.8, "neighbours": 2, "J_meV": 0.49}, {"pair": "Cr–Cr", "distance_Å": 4.92, "neighbours": 1, "J_meV": -0.12}, {"pair": "Cr–Cr", "distance_Å": 5.02, "neighbours": 1, "J_meV": 0.47}, {"pair": "Cr–Cr", "distance_Å": 5.09, "neighbours": 1, "J_meV": 0.07}, {"pair": "Cr–Cr", "distance_Å": 5.16, "neighbours": 2, "J_meV": 0.08}, {"pair": "Cr–Cr", "distance_Å": 5.23, "neighbours": 2, "J_meV": 0.28}, {"pair": "Cr–Cr", "distance_Å": 5.41, "neighbours": 1, "J_meV": 0.06}, {"pair": "Cr–Cr", "distance_Å": 6.77, "neighbours": 1, "J_meV": 0.01}, {"pair": "Cr–Cr", "distance_Å": 7.17, "neighbours": 1, "J_meV": 0.02}, {"pair": "Cr–Cr", "distance_Å": 8.35, "neighbours": 2, "J_meV": 0.0}]}, "structure": {"cell": {"a": 4.799, "b": 5.157, "c": 8.349, "alpha": 105.43, "beta": 90.03, "gamma": 116.75}, "sites": [["Zn", "1a", 0, 0, 0], ["Cr", "2i", 0.2628, 0.4891, 0.7353], ["F", "2i", -0.0009, 0.2662, 0.8629], ["F", "2i", 0.0079, 0.7306, 0.4424], ["F", "2i", 0.0645, 0.7238, 0.7968], ["F", "2i", 0.4311, 0.2562, 0.7114], ["F", "2i", 0.4618, 0.2611, 0.0669], ["F", "2i", 0.5042, 0.7361, 0.6349]], "relaxed_in": "r²SCAN+U+rVV10 (U = 1 eV on Cr)", "starting_structure": "a calculated one from the Materials Project"}, "ground_state": {"method": "r²SCAN+U+rVV10", "program": "dft", "energy_above_hull_meV_per_atom": 0, "magnetic_order": "ferromagnetic", "kind_of_order_is_decided_in_this_method": false}, "notes_on_the_results": {"notes": ["They are fitted to E = −Σ J e·e over pairs of unit vectors, so a positive J favours parallel spins. There are 14 couplings, out to 8.6 Å, which take in those of longer bonds. Of the couplings, 2 are too small to tell from none, and taken as none. The fit has no separate term for 11 bonds within that reach. The fit misses the energies by 0.00 meV per spin, where those energies span 2.7 meV per spin.", "All of one atom's couplings add up to: Cr +2.91 meV.", "In the model this order is stable against every small turn, so no spiral, canting or other order lies lower.", "In a classical Monte Carlo (UppASD) it orders at 6.4 K, against 11 K in mean field. In one direction the order has next to no stiffness, so the Monte Carlo's figure depends much on the shape of the sample that was simulated, and isn't given as a value.", "The magnons are from linear spin-wave theory without anisotropy. Their stiffness is the geometric mean of three principal values that run from 0.48 to 34 meV Å².", "The remaining notes are on the crystal's structure and ground state.", "The magnetic order is undecided, since the lowest states are too close to rank with confidence."]}, "run_times": {"this_property": ["r²SCAN+U+rVV10 single point, 25 runs (spin-polarised): from 10 s (15 atoms, 108 k-points) to 51 s (30 atoms, 60 k-points) on 16 vCPUs (AMD EPYC), summing to 10 min.", "UppASD, classical Heisenberg Monte Carlo temperature scan with the model's ground state and spin waves (2 spins and 16 couplings per cell, supercells of some thousands of spins): 18 s on 16 vCPUs (Intel Xeon).", "Together these used 2.8 vCPU-hours."]}}